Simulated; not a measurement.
{"formula": "Zr4Ni2In5", "space_group": "P2/m", "property": "plasma frequency and Fermi velocity", "method": {"name": "r²SCAN", "program": "The DFT code and BoltzTraP2 26.3.1", "known_error": "In our tests on 28 metals, its plasma frequencies missed the measured ones by 13% in the median and were mostly too high, most of all in the magnets Fe and FeSn, at 1.7 and 2.6 times the measured."}, "notes": ["BoltzTraP2 interpolated the bands from 1870 irreducible k-points. The sums over the Fermi surface are at 300 K, without spin–orbit coupling. The plasma frequency is Drude's, unscreened. All electrons are taken to have one mean free path λ, which isn't calculated. Correlations that make electrons heavier are left out."], "structure": {"cell": {"a": 7.465, "b": 3.336, "c": 9.004, "beta": 94.53}, "sites": [["Zr", "2m", 0.2934, 0, 0.5619], ["Zr", "2m", 0.3146, 0, 0.1556], ["Ni", "2n", 0.4262, 0.5, 0.3709], ["In", "1b", 0, 0.5, 0], ["In", "2n", 0.041, 0.5, 0.3328], ["In", "2n", 0.3441, 0.5, 0.8581]], "relaxed_in": "r²SCAN", "starting_structure": "a calculated one, made by putting other elements into a structure from the Materials Project or the Crystallography Open Database and relaxing it with the learned potential PET-OMat"}, "values": {"plasma_frequency_eV": 2.83, "rms_fermi_velocity_1e5_m_per_s": 3.82, "resistivity_times_mean_free_path_1e-16_ohm_m2": 25.2, "lowest_plasma_frequency_eV": 2.16, "highest_plasma_frequency_eV": 3.8, "resistivity_times_mean_free_path_along_best_axis_1e-16_ohm_m2": 15.3, "resistivity_times_mean_free_path_along_worst_axis_1e-16_ohm_m2": 38.3}, "ground_state": {"method": "r²SCAN", "program": "dft", "energy_above_hull_meV_per_atom": 13, "magnetic_order": "none"}, "notes_on_the_results": {"notes": ["The plasma frequency is 3.80 eV along b, 2.22 at 20° from a and 2.16 at 17° from [101], with a root mean square of 2.83. On their own k-mesh, these sums have 0.43 states per eV and atom at the Fermi level.", "The resistivity times λ is 15.3 × 10⁻¹⁶ Ω m² along b, 36.2 at 10° from [10−1] and 38.3 along [101], with a harmonic mean of 25.2."]}, "run_times": {"this_property": ["r²SCAN single point with band energies, 8 runs (11 atoms, 216 k-points): from 12 s (bands at 96 k-points) to 34 s (bands at 935 k-points) on 16 vCPUs (AMD EPYC), summing to 3.1 min.", "BoltzTraP2, band interpolation and Boltzmann transport, 4 runs (11 atoms, 8 bands): from 3 s (96 irreducible k-points) to 16 s (1,870 irreducible k-points) on 4 vCPUs (Intel Xeon), summing to 26 s.", "Together these used 52 vCPU-minutes."]}}